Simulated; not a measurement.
{"material": "amorphous Nb₀.₇Si₀.₃O₂.₃₅ on GaN", "family": "amorphous insulators on GaN and silicon carbide", "design": {"channel": "GaN", "host": "Nb", "guest": "Si", "share": 0.3, "nitrogen": 0}, "what": "one cell of amorphous Nb₀.₇Si₀.₃O₂.₃₅", "formula": "Nb22O73Si9", "method": "Quenched from the melt with the learned potential PET-MAD, which also gave the vibrations, and relaxed with its cell in r²SCAN (our DFT code). The gap with vibrations is from one snapshot, so its difference from the gap at rest is noisy. A gap is at Γ. It passes over one filled level for every 20 anions, and up to as many empty ones that are spread over fewer than ten atoms. The number of empty levels that are passed over is 1 in r²SCAN, 0 in HSE06, and in dielectric-dependent PBE0 0 at rest and 1 in the snapshot. So those four gaps may not all end on the same level. With no empty level passed over in each, and the same filled ones, the gaps would be 3.56, 4.61, 5.72 and 5.65 eV. Our DFT code is version 0.2.0, and VASP is version 6.6.1, in our patched build r10. PET-MAD gives forces in two ways, as the gradient of its energy and by a quicker direct prediction, which needn't agree with it. This cell was quenched with the gradient, and the glasses in the method's own check against measurements with the direct forces. The optical permittivity is from r²SCAN in VASP.", "check_against_measurements": {"summary": "Barriers for holes were compared with 18 photoemission values from three groups, mostly of simple oxides on GaN. A change of insulator within one group's values was 0.63 eV off, against 1.03 eV for predicting no change, but among the metal oxides alone it was hardly better than predicting no change. Barriers for electrons failed the same check (1.6 eV off, no better than no change), and oxynitrides, the interface's own dipole and the other properties are unchecked.", "properties": {"barrier for holes": {"bar": "missed, with an error in a change of 0.63 eV, where 0.5 was allowed and predicting no change gives 1.03", "least_change_taken_as_resolved": "0.65 eV"}}, "failed": {"barrier for electrons": "an error in a change of 1.63 eV, against a bar of 0.50 and 1.60 for predicting no change"}}, "known_limit": "Against 12 measured cases on GaN and SiC, ten of this method's conduction edges were within about 0.8 eV, as often high as low. MgO's was about 3 eV too low, and that of an oxide of Al and Ti 1.5 eV too high. So a change in the barrier for electrons between insulators was no better than predicting none.", "caveats": ["By our own rule, a cell is partly crystallised if its cations' strongest Bragg peak is over half a perfect crystal's. Glassy ones have 0.15 to 0.4 of it, and some lie between.", "The hybrid's gaps of these glasses can miss those of real films by about 2 eV either way. Silica's is 9.9 eV against a measured 8.9 (Afanas'ev and Stesmans, 2000), and MgO's barriers on GaN are 2.3 eV for holes and 0.1 for electrons, against a measured 1.2 and 2.8 (Supardan and colleagues, 2019)."], "quench_ps": 13.8, "partly_crystallised": false, "density_g_cm3": 3.395, "optical_permittivity_zz": 3.482, "gap_ev": {"r2scan": 3.72, "hse06": 4.611, "dielectric_dependent_pbe0": 5.721, "dielectric_dependent_pbe0_with_vibrations": 5.774}, "cations": {"Nb": {"anions_around": 5.273, "median_bond_angstrom": 1.934}, "Si": {"anions_around": 4.0, "median_bond_angstrom": 1.617}}, "largest_force_left_ev_angstrom": 0.042, "structure_from_learned_potential": {"lattice_angstrom": [[11.971, 0.0, 0.0], [0.0, 11.971, 0.0], [0.0, 0.0, 11.971]], "sites_fractional": [["Nb", 0.6608, 0.8523, 0.4325], ["Nb", 0.1575, 0.6515, 0.3871], ["O", 0.3127, 0.9888, 0.4554], ["O", 0.4534, 0.9228, 0.905], ["O", 0.9329, 0.1022, 0.3318], ["O", 0.6792, 0.565, 0.6939], ["O", 0.8329, 0.7537, 0.9511], ["Si", 0.1915, 0.9394, 0.4205], ["O", 0.6057, 0.7287, 0.9322], ["O", 0.2272, 0.4427, 0.2171], ["Nb", 0.3563, 0.2347, 0.6407], ["O", 0.8394, 0.4065, 0.7075], ["O", 0.4076, 0.5375, 0.1333], ["O", 0.0553, 0.2471, 0.7077], ["Nb", 0.7578, 0.0474, 0.8242], ["Nb", 0.1493, 0.0776, 0.0075], ["O", 0.281, 0.3306, 0.7439], ["O", 0.0122, 0.8185, 0.6522], ["O", 0.2471, 0.9863, 0.9261], ["O", 0.6969, 0.3292, 0.5632], ["O", 0.859, 0.1679, 0.791], ["Nb", 0.042, 0.6634, 0.6575], ["Si", 0.0667, 0.9412, 0.6391], ["O", 0.2658, 0.5476, 0.836], ["Si", 0.9479, 0.1675, 0.6898], ["O", 0.2312, 0.2272, 0.3056], ["O", 0.8952, 0.6174, 0.6967], ["Si", 0.4342, 0.0389, 0.4295], ["O", 0.5443, 0.0467, 0.1028], ["O", 0.8646, 0.9591, 0.8794], ["O", 0.6131, 0.5001, 0.0351], ["O", 0.1798, 0.9398, 0.7112], ["O", 0.026, 0.968, 0.0258], ["O", 0.0773, 0.1606, 0.1411], ["Nb", 0.3188, 0.9472, 0.7867], ["O", 0.5289, 0.9466, 0.4253], ["Nb", 0.5329, 0.4509, 0.1522], ["Si", 0.8007, 0.5322, 0.7409], ["O", 0.1958, 0.805, 0.4129], ["O", 0.673, 0.1089, 0.6828], ["O", 0.6777, 0.1422, 0.4402], ["O", 0.0783, 0.6723, 0.832], ["Si", 0.2773, 0.5594, 0.1713], ["Nb", 0.2755, 0.3737, 0.3624], ["O", 0.7977, 0.2894, 0.3153], ["O", 0.2103, 0.6734, 0.6381], ["O", 0.4175, 0.3907, 0.3294], ["Nb", 0.3283, 0.6444, 0.7336], ["O", 0.6191, 0.5131, 0.2638], ["O", 0.0322, 0.3014, 0.3507], ["O", 0.0432, 0.6416, 0.2837], ["O", 0.6398, 0.5477, 0.4713], ["O", 0.0889, 0.485, 0.6842], ["Nb", 0.1313, 0.3699, 0.7684], ["O", 0.448, 0.9095, 0.6971], ["Nb", 0.7789, 0.109, 0.321], ["Si", 0.679, 0.0552, 0.0797], ["O", 0.3315, 0.1021, 0.7193], ["O", 0.302, 0.124, 0.0916], ["O", 0.271, 0.6518, 0.2683], ["Nb", 0.4349, 0.1466, 0.1586], ["O", 0.7885, 0.5376, 0.876], ["O", 0.0991, 0.9728, 0.5124], ["Nb", 0.5602, 0.6124, 0.5975], ["O", 0.4627, 0.1343, 0.5233], ["O", 0.2855, 0.2895, 0.5134], ["O", 0.9796, 0.0383, 0.6735], ["O", 0.7576, 0.9446, 0.0849], ["O", 0.7275, 0.1404, 0.172], ["Nb", 0.0892, 0.1565, 0.2893], ["Si", 0.8294, 0.348, 0.5858], ["Nb", 0.9229, 0.6099, 0.1788], ["O", 0.6853, 0.7194, 0.3418], ["O", 0.0406, 0.642, 0.5051], ["O", 0.2209, 0.6093, 0.0586], ["O", 0.5017, 0.285, 0.6598], ["O", 0.3099, 0.7821, 0.8084], ["O", 0.1221, 0.1807, 0.911], ["O", 0.8881, 0.4246, 0.4934], ["O", 0.09, 0.4236, 0.9117], ["O", 0.9315, 0.7833, 0.1478], ["O", 0.5641, 0.7489, 0.5313], ["Nb", 0.904, 0.3911, 0.336], ["Nb", 0.6144, 0.1959, 0.5764], ["Nb", 0.8934, 0.8774, 0.0333], ["O", 0.2137, 0.5097, 0.432], ["O", 0.7554, 0.8776, 0.5367], ["O", 0.7368, 0.9613, 0.3231], ["O", 0.9459, 0.4531, 0.1927], ["O", 0.1502, 0.0084, 0.311], ["O", 0.7724, 0.6287, 0.1251], ["O", 0.9943, 0.5974, 0.0387], ["Nb", 0.5377, 0.8385, 0.8125], ["Nb", 0.1203, 0.5768, 0.9413], ["O", 0.825, 0.5529, 0.327], ["O", 0.4148, 0.5563, 0.6134], ["Nb", 0.7221, 0.6399, 0.9756], ["O", 0.433, 0.1037, 0.3074], ["Si", 0.6949, 0.5854, 0.3535], ["O", 0.4951, 0.2902, 0.1323], ["O", 0.6705, 0.9144, 0.7862], ["O", 0.6871, 0.103, 0.9523], ["O", 0.4967, 0.6931, 0.742], ["O", 0.8841, 0.223, 0.5835]]}, "structure_after_r2scan": {"lattice_angstrom": [[11.768, -0.076, 0.42], [-0.076, 11.625, 0.409], [0.42, 0.409, 12.417]], "sites_fractional": [["Nb", 0.6781, 0.849, 0.4347], ["Nb", 0.1296, 0.6587, 0.3737], ["O", 0.3197, 0.9737, 0.4677], ["O", 0.4392, 0.9029, 0.9026], ["O", 0.9426, 0.0962, 0.3194], ["O", 0.6695, 0.537, 0.7067], ["O", 0.8293, 0.7582, 0.9596], ["Si", 0.201, 0.932, 0.4247], ["O", 0.6053, 0.7114, 0.9323], ["O", 0.2305, 0.4385, 0.199], ["Nb", 0.3517, 0.2385, 0.6172], ["O", 0.843, 0.399, 0.7068], ["O", 0.4069, 0.5721, 0.1425], ["O", 0.062, 0.2413, 0.7394], ["Nb", 0.7384, 0.0546, 0.8258], ["Nb", 0.1613, 0.0893, 0.0003], ["O", 0.282, 0.3358, 0.7154], ["O", 0.0074, 0.8143, 0.6601], ["O", 0.237, 0.9921, 0.9076], ["O", 0.7241, 0.3211, 0.5568], ["O", 0.8476, 0.17, 0.7765], ["Nb", 0.0392, 0.6554, 0.664], ["Si", 0.0719, 0.9363, 0.6382], ["O", 0.249, 0.5176, 0.834], ["Si", 0.9609, 0.1685, 0.6956], ["O", 0.2614, 0.2194, 0.2694], ["O", 0.8829, 0.6173, 0.6989], ["Si", 0.4435, 0.0311, 0.4351], ["O", 0.5354, 0.0706, 0.1165], ["O", 0.8509, 0.9696, 0.8796], ["O", 0.613, 0.501, 0.0576], ["O", 0.1892, 0.9269, 0.6968], ["O", 0.018, 0.9898, 0.0133], ["O", 0.0841, 0.1583, 0.1374], ["Nb", 0.3175, 0.9407, 0.7777], ["O", 0.5417, 0.9388, 0.4382], ["Nb", 0.5145, 0.4621, 0.1745], ["Si", 0.7945, 0.5191, 0.7496], ["O", 0.2044, 0.7957, 0.4101], ["O", 0.6601, 0.1111, 0.6829], ["O", 0.6876, 0.146, 0.4311], ["O", 0.067, 0.6647, 0.8323], ["Si", 0.2661, 0.5679, 0.1536], ["Nb", 0.2568, 0.3684, 0.3461], ["O", 0.8347, 0.2936, 0.3111], ["O", 0.2108, 0.6709, 0.6472], ["O", 0.403, 0.411, 0.3237], ["Nb", 0.3216, 0.6319, 0.7387], ["O", 0.6057, 0.5164, 0.2777], ["O", 0.0681, 0.2918, 0.3481], ["O", 0.9962, 0.6909, 0.3114], ["O", 0.6366, 0.533, 0.4804], ["O", 0.0783, 0.478, 0.7016], ["Nb", 0.1386, 0.3692, 0.7894], ["O", 0.4557, 0.9053, 0.6999], ["Nb", 0.7841, 0.1164, 0.308], ["Si", 0.6705, 0.0757, 0.0827], ["O", 0.331, 0.1028, 0.7048], ["O", 0.2994, 0.1042, 0.0873], ["O", 0.2213, 0.6596, 0.2377], ["Nb", 0.4069, 0.1546, 0.1765], ["O", 0.785, 0.5276, 0.8807], ["O", 0.0996, 0.9663, 0.5101], ["Nb", 0.5646, 0.5964, 0.6078], ["O", 0.4681, 0.1305, 0.5172], ["O", 0.2746, 0.2766, 0.4925], ["O", 0.9942, 0.0376, 0.682], ["O", 0.7465, 0.9579, 0.0846], ["O", 0.732, 0.1561, 0.1656], ["Nb", 0.099, 0.1459, 0.2789], ["Si", 0.852, 0.3505, 0.5873], ["Nb", 0.9111, 0.6319, 0.1912], ["O", 0.6954, 0.7146, 0.3484], ["O", 0.0473, 0.6399, 0.5175], ["O", 0.2249, 0.6043, 0.035], ["O", 0.5019, 0.2988, 0.6207], ["O", 0.3019, 0.7691, 0.8102], ["O", 0.1632, 0.2181, 0.9183], ["O", 0.9142, 0.4352, 0.4925], ["O", 0.0629, 0.4217, 0.9223], ["O", 0.9217, 0.7968, 0.1427], ["O", 0.59, 0.7412, 0.5488], ["Nb", 0.9373, 0.3972, 0.3447], ["Nb", 0.6191, 0.1971, 0.5666], ["Nb", 0.8833, 0.8942, 0.0252], ["O", 0.1728, 0.4989, 0.3994], ["O", 0.7811, 0.8802, 0.5193], ["O", 0.7431, 0.9644, 0.3134], ["O", 0.996, 0.4878, 0.2241], ["O", 0.1724, 0.0035, 0.3128], ["O", 0.7683, 0.6256, 0.1316], ["O", 0.986, 0.6074, 0.0519], ["Nb", 0.5324, 0.8218, 0.8177], ["Nb", 0.1019, 0.5729, 0.9477], ["O", 0.8179, 0.536, 0.3234], ["O", 0.4109, 0.553, 0.6202], ["Nb", 0.724, 0.6302, 0.9826], ["O", 0.4404, 0.092, 0.3138], ["Si", 0.6885, 0.5752, 0.3594], ["O", 0.4716, 0.3027, 0.1462], ["O", 0.6651, 0.9111, 0.7944], ["O", 0.6773, 0.1179, 0.9528], ["O", 0.4925, 0.6769, 0.7494], ["O", 0.9246, 0.2323, 0.5838]]}, "run_times": ["r²SCAN and HSE06 on the channel's crystal in our DFT code (4 atoms): 11 s on 16 vCPUs (Intel Xeon).", "melt and quench of the insulator on the channel with PET-MAD, 10 runs (291 atoms): 692 to 1,938 s each on 16 vCPUs (AMD EPYC, Intel Xeon).", "r²SCAN relaxation of the stack in our DFT code, 10 runs (381 atoms): 486 to 2,155 s each on 16 vCPUs (AMD EPYC, Intel Xeon).", "melt, quench and vibrations of the glass with PET-MAD, on its energy's gradient, 6 runs (104 atoms): 2,928 to 3,468 s each on 4 vCPUs (AMD EPYC, Intel Xeon).", "r²SCAN relaxation of the glass in our DFT code, 6 runs (104 atoms): 152 to 930 s each on 16 vCPUs (AMD EPYC, Intel Xeon).", "levels of the glass in our DFT code, once with HSE06 and twice with dielectric-dependent PBE0, 6 runs (104 atoms): 268 to 694 s each on 16 vCPUs (AMD EPYC, Intel Xeon)."]}